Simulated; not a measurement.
{"formula": "SrIrPd2Al4", "space_group": "R-3m", "property": "Mössbauer parameters", "of": {"nucleus": "193Ir"}, "method": {"name": "r²SCAN", "program": "dft", "known_error": "In our tests its isomer shifts missed 7 measured ones by 0.12 mm/s on average, of a range of 2.5, but none was in an alloy."}, "notes": ["The parameters are for atoms at rest. They are calculated with harder PAW data than usual. Velocities are for the γ ray of 73 keV.", "The isomer shift is against Ir metal, from the density at the nucleus by a straight line that is fitted to the measured shifts of 7 sites. So few sites make the known error itself unsure, and five of them are complex ions, which we calculated in salts of our own choice. We have compared this nucleus's splitting with measurement in only one oxide, where they agreed.", "Spin–orbit coupling is left out, which can move the gradients at and beside Ir. In our tests it moved some heavy elements' by next to nothing, and Bi's in Bi₂Se₃ by over half."], "caution": "Some of these results are doubtful; see the notes after them.", "values": {"sites": {"Ir": {"isomer_shift_mm_per_s": 0.17, "quadrupole_splitting_mm_per_s": null}}}, "structure": {"cell": {"a": 4.247, "c": 28.824}, "sites": [["Sr", "3a", 0, 0, 0], ["Ir", "3b", 0, 0, 0.5], ["Pd", "6c", 0, 0, 0.2287], ["Al", "6c", 0, 0, 0.1375], ["Al", "6c", 0, 0, 0.4118]], "relaxed_in": "r²SCAN", "starting_structure": "a calculated one from the Alexandria database"}, "ground_state": {"method": "r²SCAN", "program": "dft", "energy_above_hull_meV_per_atom": 77, "magnetic_order": "none"}, "notes_on_the_results": {"notes": ["At Ir the quadrupole splitting comes out as 0.07 mm/s in size. That isn't given as a value, since a coarser mesh of k-points changes it by 0.21 mm/s."]}, "run_times": {"this_property": ["r²SCAN single point with electric field gradients, 2 runs (8 atoms, 800 eV cutoff): 23 s (1,350 k-points) and 53 s (3,267 k-points) on 16 vCPUs (AMD EPYC)."]}}